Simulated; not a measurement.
{"formula": "BaAg5Al7", "space_group": "Imm2", "property": "optical response and colour of a metal", "method": {"name": "r²SCAN", "program": "dft", "known_error": "In our tests on 21 metals, its reflectance near 633 nm missed the measured one by 4 percentage points in the median, but by 19 to 28 in copper, TiN and AuAl₂, and in an earlier test by 38 in VN."}, "notes": ["The spectrum is that of independent particles, without local fields or spin–orbit coupling. The free electrons' damping isn't calculated, but taken as 0.1 eV. The transitions between bands are smeared by 0.1 eV, and their lifetimes, which would smooth peaks and dips, are left out.", "A reflectance is a flat surface's at normal incidence, and the colour is that of its mirror reflection in daylight. They and ε are means over polarisations. The film is free-standing and has that mean ε, and the sunlight is AM1.5G. The sphere is far smaller than the wavelength, and a value for a range is a mean over photon energy.", "r²SCAN puts the filled d bands of Ag too high, so any transitions from them begin too low, in a true metal by some tenths of an eV.", "The lowest plasmon is taken as the first energy at which ε₁ rises through zero with an ε₂ under 2, or under 5 if that zero is sharp. The strongest peak of energy loss can lie far higher. Over 8 eV ε₁ often grazes zero, so the plasmon can be many eV wide, and another zero could have counted. Its energy hasn't been tested against measurement."], "values": {"unscreened_plasma_energy_of_free_electrons_eV": 4.62, "least_unscreened_plasma_energy_over_polarisations_eV": 4.33, "polarisation_of_plasmon_and_onset": "along a", "lowest_plasmon_eV": 11.77, "interband_onset_eV": null, "reflectance_percent": {"450 nm": 66, "550 nm": 66, "633 nm": 65, "650 nm": 65}, "permittivity_at_633_nm": {"ε1": -7.7, "ε2": 30}, "interband_ε2": {"0.5 eV": 57, "0.75 eV": 50, "1 eV": 50, "1.25 eV": 39, "1.5 eV": 37, "2 eV": 29, "3 eV": 15, "5 eV": 3.7}, "plasmonic_quality_−ε1/ε2_at_633_nm": 0.26, "colour_CIELAB": {"L*": 85, "a*": 0, "b*": -1, "C*": 1}, "sunlight_absorbed_by_an_opaque_piece_percent": 33, "daylight_through_a_10_nm_film_percent": 15, "width_of_hyperbolic_range_eV": 0.0, "absorption_of_a_small_sphere_in_water_um2_per_um3": {"400 to 700 nm": 11, "700 to 1350 nm": 3.7}, "mean_interband_ε2_from_800_to_2500_nm": 46}, "structure": {"cell": {"a": 5.495, "b": 9.465, "c": 9.343}, "sites": [["Ba", "2a", 0, 0, 0], ["Ag", "2b", 0, 0.5, 0.2765], ["Ag", "8e", 0.2486, 0.2576, 0.7499], ["Al", "2a", 0, 0, 0.3587], ["Al", "2a", 0, 0, 0.6422], ["Al", "2b", 0, 0.5, 0.7437], ["Al", "4d", 0, 0.2652, 0.4979], ["Al", "4d", 0, 0.3574, 0.0094]], "relaxed_in": "r²SCAN", "starting_structure": "a calculated one from the Alexandria database"}, "ground_state": {"method": "r²SCAN", "program": "dft", "energy_above_hull_meV_per_atom": 28, "magnetic_order": "none"}, "notes_on_the_results": {"notes": ["The free electrons' plasma energy is 4.62 eV (5.1 along a, 4.3 along b and 4.4 along c). The plasmon is given for light polarised along a, where the crystal conducts best. With the transitions between bands, the lowest plasmon lies at 11.77 eV, where that polarisation's ε₁ rises through zero and ε₂, with the free electrons' part, is 1.1.", "For light polarised along a, the ε₂ of the transitions between bands is already over 1 at 0.3 eV, the lowest energy that is looked at, so no onset is given. A clear window, in which it stays under 1 just above the plasmon, is looked for only where the plasmon lies under 5 eV.", "At 633 nm, depending on the polarisation, it reflects 69% along a, 61% along b and 65% along c, a contrast of 7 points by the unrounded values.", "The absorption of a small sphere of it in water has no strong, clear peak between 0.5 and 5 eV, but rises to 131 μm² per μm³ by 5 eV. The sphere's plasmon needs ε₁ near −3.5 and a small ε₂.", "From 1.18 eV to 1.55 eV, ε₁ is negative for one polarisation and positive for another. But to count as hyperbolic it has to be larger in size than ε₂ in both, and no such range is 0.05 eV wide. Within that stretch it comes nearest at 1.32 eV, where ε is −6.9 + 40i along a, −8.4 + 37i along b and 4.6 + 39i along c."]}, "run_times": {"this_property": ["r²SCAN single point with independent-particle optics (13 atoms, 256 k-points, 128-point k-mesh for the optics, 141 bands, k·p interpolation between the k-points): 2.1 min on 4 vCPUs (AMD EPYC)."]}}